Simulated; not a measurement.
{"formula": "CaMnGa4", "space_group": "Pmma", "property": "plasma frequency and Fermi velocity", "method": {"name": "r²SCAN", "program": "The DFT code and BoltzTraP2 26.3.1", "known_error": "In our tests on 28 metals, its plasma frequencies missed the measured ones by 13% in the median and were mostly too high, most of all in the magnets Fe and FeSn, at 1.7 and 2.6 times the measured."}, "notes": ["BoltzTraP2 interpolated the bands from 1530 irreducible k-points. The sums over the Fermi surface are at 300 K, without spin–orbit coupling. The plasma frequency is Drude's, unscreened. All electrons are taken to have one mean free path λ, which isn't calculated. Correlations that make electrons heavier are left out.", "These are the figures of the magnetic order that is given, and can change much with that order.", "The remaining notes are on the crystal's structure and ground state.", "r²SCAN can give a metal moments that are too large, or that the real one lacks, and can choose the wrong order."], "structure": {"cell": {"a": 7.8, "b": 3.995, "c": 6.997}, "sites": [["Ca", "2e", 0.25, 0, 0.3738], ["Mn", "2e", 0.25, 0, 0.8016], ["Ga", "2a", 0, 0, 0], ["Ga", "2f", 0.25, 0.5, 0.0479], ["Ga", "4j", 0.063, 0.5, 0.6864]], "relaxed_in": "r²SCAN", "starting_structure": "a calculated one from the Alexandria database"}, "values": {"plasma_frequency_eV": 2.84, "rms_fermi_velocity_1e5_m_per_s": 3.71, "resistivity_times_mean_free_path_1e-16_ohm_m2": 24.7, "lowest_plasma_frequency_eV": 2.49, "highest_plasma_frequency_eV": 3.04, "resistivity_times_mean_free_path_along_best_axis_1e-16_ohm_m2": 21.6, "resistivity_times_mean_free_path_along_worst_axis_1e-16_ohm_m2": 31.4}, "ground_state": {"method": "r²SCAN", "program": "dft", "energy_above_hull_meV_per_atom": 118, "magnetic_order": "antiferromagnetic"}, "notes_on_the_results": {"notes": ["The plasma frequency is 3.04 eV along b, 2.95 along a and 2.49 along c, with a root mean square of 2.84. On their own k-mesh, these sums have 0.41 states per eV and atom at the Fermi level.", "The resistivity times λ is 21.6 × 10⁻¹⁶ Ω m² along b, 23.2 along a and 31.4 along c, with a harmonic mean of 24.7."]}, "run_times": {"this_property": ["r²SCAN single point with band energies, 12 runs (24 atoms, 192 k-points, spin-polarised): from 48 s (bands at 42 k-points) to 5.7 min (bands at 300 k-points) on 16 vCPUs, summing to 30 min.", "BoltzTraP2, band interpolation and Boltzmann transport, 5 runs (24 atoms, 20 bands): from 4 s (42 irreducible k-points) to 21 s (1,530 irreducible k-points) on 4 vCPUs (AMD EPYC), summing to 40 s.", "Together these used 8.2 vCPU-hours."]}}